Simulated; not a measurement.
{"material": "monolayer PtSe₂ on Zr(0001)", "family": "contacts to monolayer semiconductors", "design": {"channel": "PtSe2", "contact": "Zr", "face": null}, "system": "monolayer PtSe₂ on Zr(0001)", "channel": "PtSe₂", "contact": "Zr", "contact_structure": "hcp", "contact_face": "(0001)", "method": "One unstrained sheet on a slab of the contact, relaxed in r²SCAN+rVV10 by our DFT code, with 0.1 eV of Gaussian smearing, from a structure that the learned potential PET-MAD had chosen and relaxed. The free sheet's HSE06 band edges, with spin–orbit shifts from r²SCAN in VASP, are placed by the electrostatic potential at the sheet's innermost atoms. The values are the cells' weighted mean.", "check_against_measurements": {"summary": "Against published spectra of 18 monolayers on clean conductors (such as those of Bruix et al.), hole barriers were 0.20 eV off (root mean square, and 0.64 at worst), and the change from one channel to another 0.13 eV off, while three monolayer transistors' electron barriers (Xing et al. and Liu et al.) were 0.16 to 0.63 eV under the calculated ones. The change from one contact to another is much less sure: in those spectra it was 0.23 eV off, no better than predicting no change (0.20), and in devices, mostly of thicker flakes that were calculated as one sheet, it was 0.34 eV off against 0.42, a gain that rests on one laboratory's series, with only 5 of 14 large calculated changes measured at half their size or more. One more measured contact gave no result, as its relaxation didn't settle. A later comparison, with one spectrum each of MoSSe, WSSe, PtTe₂, phosphorene, arsenene and PbI₂ (such as that of Sakano et al.), was worse: their hole barriers were 0.38 eV off (0.73 for phosphorene), and a change of channel 0.41 eV, against 0.73 for predicting none. Beyond those, only the dichalcogenides of Mo and W, PtSe₂, InSe and GaSe were compared. The other properties, the metallic compounds and most of the other contacts weren't.", "properties": {"electron barrier": {"bar": "missed, with an error of 0.23 eV in a change of contact in spectra, against 0.20 for predicting no change, though it met the bar in devices and, over all the spectra, for a change of channel", "least_change_taken_as_resolved": "0.45 eV"}, "hole barrier": {"bar": "missed, with an error of 0.23 eV in a change of contact in spectra, against 0.20 for predicting no change, though it met the bar in devices and, over all the spectra, for a change of channel", "least_change_taken_as_resolved": "0.45 eV"}}, "failed": {"a barrier's change between two contacts, against spectra": "an error in a change of 0.23 eV, against a bar of 0.40 and 0.20 for predicting no change, though it beat that against devices"}}, "limits": "This is an ideal, clean and static contact to an undoped sheet, unlike a metal that is evaporated straight onto one. The free sheet's edges are moved rigidly, which leaves out the contact's screening of the gap and the mixing of their states. Barriers read from transistors can be far lower. Only pure Fe, Co and Ni have spin, and no charge density wave is looked for, though a contact's free top layer can relax into one. The sheet can shift one thin slab's work function by up to about 0.3 eV.", "caution": "Some of these results are doubtful; see the notes after them.", "definitions": "The electron barrier is the sheet's conduction edge less the Fermi level, and the hole barrier the Fermi level less its valence edge. The spacing is between the two facing planes of atoms. The work of separation parts the two without letting either relax.", "free_sheet": {"structure": "1T", "lattice_A": [3.684, 3.684], "ionisation_energy_eV": 5.874, "electron_affinity_eV": 4.133}, "values": {"electron_barrier_eV": 1.237, "hole_barrier_eV": 0.504, "work_function_of_slab_underside_eV": 4.337, "vacuum_level_change_on_adding_sheet_eV": 0.648, "rigid_work_of_separation_J_per_m2": 2.476, "spacing_between_outer_planes_A": 2.226}, "cells": [{"contact_thickness": "4 planes", "contact_strains": [0.0049, 0.0049], "area_A2": 82.29, "weight": 0.5, "values": {"electron_barrier_eV": 1.233, "hole_barrier_eV": 0.508, "work_function_of_slab_underside_eV": 4.33, "vacuum_level_change_on_adding_sheet_eV": 0.655, "rigid_work_of_separation_J_per_m2": 2.456, "spacing_between_outer_planes_A": 2.226}, "largest_force_eV_per_A": 0.027, "structure_from_learned_potential": {"cell_A": [[-1.842, 9.572, 0.0], [-7.369, -6.382, 0.0], [0.0, 0.0, 26.685]], "symbols": ["Pt", "Se", "Se", "Pt", "Se", "Se", "Pt", "Se", "Se", "Pt", "Se", "Se", "Pt", "Se", "Se", "Pt", "Se", "Se", "Pt", "Se", "Se", "Zr", "Zr", "Zr", "Zr", "Zr", "Zr", "Zr", "Zr", "Zr", "Zr", "Zr", "Zr", "Zr", "Zr", "Zr", "Zr", "Zr", "Zr", "Zr", "Zr", "Zr", "Zr", "Zr", "Zr", "Zr", "Zr", "Zr", "Zr", "Zr", "Zr", "Zr", "Zr", "Zr", "Zr", "Zr", "Zr"], "positions_A": [[-13.551, -1.437, 18.276], [-13.501, 0.687, 19.564], [-11.737, -0.54, 16.739], [-15.303, 1.793, 18.26], [-15.262, 3.881, 19.684], [-13.327, 2.84, 16.741], [-11.632, 1.692, 18.265], [-11.647, 3.854, 19.616], [-9.782, 2.758, 16.979], [-13.476, 4.943, 18.29], [-13.496, 7.063, 19.627], [-11.658, 6.001, 16.774], [-7.968, 1.748, 18.417], [-8.012, 3.948, 19.676], [-6.181, 2.811, 16.994], [-9.825, 4.95, 18.278], [-9.795, 7.08, 19.61], [-8.092, 6.151, 16.719], [-11.657, 8.11, 18.279], [-11.689, 10.183, 19.676], [-9.787, 9.246, 16.979], [-1.273, 6.411, 14.486], [-3.584, 4.274, 14.601], [-0.632, 3.093, 14.594], [-6.142, 2.06, 14.489], [-3.145, 1.119, 14.597], [0.056, 0.027, 14.486], [-5.652, -1.182, 14.708], [-4.321, 7.607, 14.718], [-6.581, 5.259, 14.704], [-7.369, -1.418, 12.059], [-2.456, 2.836, 12.059], [-6.755, -4.609, 12.059], [-4.913, 0.709, 12.059], [-1.842, -0.354, 12.059], [-7.983, 1.773, 12.059], [-4.298, -2.482, 12.059], [-3.07, 6.027, 12.059], [-5.527, 3.9, 12.059], [-1.228, 6.382, 9.426], [-3.684, 4.254, 9.426], [-0.614, 3.191, 9.426], [-6.141, 2.127, 9.426], [-3.07, 1.064, 9.426], [0.0, 0.0, 9.426], [-5.527, -1.064, 9.426], [-4.298, 7.445, 9.426], [-6.755, 5.318, 9.426], [-7.369, -1.418, 7.0], [-2.456, 2.836, 7.0], [-6.755, -4.609, 7.0], [-4.913, 0.709, 7.0], [-1.842, -0.354, 7.0], [-7.983, 1.773, 7.0], [-4.298, -2.482, 7.0], [-3.07, 6.027, 7.0], [-5.527, 3.9, 7.0]]}, "structure_after_dft": {"cell_A": [[-1.842, 9.572, 0.0], [-7.369, -6.382, 0.0], [0.0, 0.0, 26.685]], "symbols": ["Pt", "Se", "Se", "Pt", "Se", "Se", "Pt", "Se", "Se", "Pt", "Se", "Se", "Pt", "Se", "Se", "Pt", "Se", "Se", "Pt", "Se", "Se", "Zr", "Zr", "Zr", "Zr", "Zr", "Zr", "Zr", "Zr", "Zr", "Zr", "Zr", "Zr", "Zr", "Zr", "Zr", "Zr", "Zr", "Zr", "Zr", "Zr", "Zr", "Zr", "Zr", "Zr", "Zr", "Zr", "Zr", "Zr", "Zr", "Zr", "Zr", "Zr", "Zr", "Zr", "Zr", "Zr"], "positions_A": [[-13.595, -1.428, 18.26], [-13.501, 0.693, 19.55], [-11.764, -0.552, 16.702], [-15.285, 1.834, 18.257], [-15.236, 3.923, 19.652], [-13.285, 2.825, 16.704], [-11.616, 1.666, 18.26], [-11.619, 3.827, 19.575], [-9.781, 2.739, 16.961], [-13.461, 4.959, 18.272], [-13.562, 7.076, 19.576], [-11.656, 6.012, 16.727], [-7.969, 1.753, 18.453], [-8.06, 3.946, 19.654], [-6.205, 2.829, 16.964], [-9.843, 4.97, 18.271], [-9.786, 7.129, 19.575], [-8.087, 6.191, 16.705], [-11.665, 8.101, 18.266], [-11.67, 10.153, 19.651], [-9.765, 9.264, 16.957], [-1.254, 6.413, 14.475], [-3.572, 4.277, 14.584], [-0.64, 3.079, 14.581], [-6.154, 2.088, 14.472], [-3.152, 1.138, 14.586], [0.038, 0.008, 14.475], [-5.691, -1.143, 14.722], [-4.282, 7.619, 14.716], [-6.606, 5.21, 14.711], [-7.369, -1.418, 12.079], [-2.456, 2.836, 12.079], [-6.755, -4.609, 12.079], [-4.913, 0.709, 12.079], [-1.842, -0.354, 12.079], [-7.983, 1.773, 12.079], [-4.298, -2.482, 12.079], [-3.07, 6.027, 12.079], [-5.527, 3.9, 12.079], [-1.228, 6.382, 9.447], [-3.684, 4.254, 9.447], [-0.614, 3.191, 9.447], [-6.141, 2.127, 9.447], [-3.07, 1.064, 9.447], [0.0, 0.0, 9.447], [-5.527, -1.064, 9.447], [-4.298, 7.445, 9.447], [-6.755, 5.318, 9.447], [-7.369, -1.418, 7.024], [-2.456, 2.836, 7.024], [-6.755, -4.609, 7.024], [-4.913, 0.709, 7.024], [-1.842, -0.354, 7.024], [-7.983, 1.773, 7.024], [-4.298, -2.482, 7.024], [-3.07, 6.027, 7.024], [-5.527, 3.9, 7.024]]}}, {"contact_thickness": "5 planes", "contact_strains": [0.0049, 0.0049], "area_A2": 82.29, "weight": 0.5, "values": {"electron_barrier_eV": 1.241, "hole_barrier_eV": 0.5, "work_function_of_slab_underside_eV": 4.345, "vacuum_level_change_on_adding_sheet_eV": 0.641, "rigid_work_of_separation_J_per_m2": 2.497, "spacing_between_outer_planes_A": 2.226}, "largest_force_eV_per_A": 0.029, "structure_from_learned_potential": {"cell_A": [[-1.842, 9.572, 0.0], [-7.369, -6.382, 0.0], [0.0, 0.0, 29.263]], "symbols": ["Pt", "Se", "Se", "Pt", "Se", "Se", "Pt", "Se", "Se", "Pt", "Se", "Se", "Pt", "Se", "Se", "Pt", "Se", "Se", "Pt", "Se", "Se", "Zr", "Zr", "Zr", "Zr", "Zr", "Zr", "Zr", "Zr", "Zr", "Zr", "Zr", "Zr", "Zr", "Zr", "Zr", "Zr", "Zr", "Zr", "Zr", "Zr", "Zr", "Zr", "Zr", "Zr", "Zr", "Zr", "Zr", "Zr", "Zr", "Zr", "Zr", "Zr", "Zr", "Zr", "Zr", "Zr", "Zr", "Zr", "Zr", "Zr", "Zr", "Zr", "Zr", "Zr", "Zr"], "positions_A": [[-13.548, -1.439, 20.855], [-13.498, 0.686, 22.142], [-11.734, -0.542, 19.318], [-15.3, 1.791, 20.838], [-15.257, 3.879, 22.263], [-13.323, 2.838, 19.32], [-11.628, 1.691, 20.844], [-11.643, 3.853, 22.197], [-9.778, 2.758, 19.56], [-13.472, 4.942, 20.87], [-13.493, 7.062, 22.207], [-11.655, 6.001, 19.355], [-7.964, 1.747, 20.996], [-8.008, 3.945, 22.256], [-6.177, 2.809, 19.574], [-9.822, 4.948, 20.859], [-9.792, 7.079, 22.19], [-8.089, 6.149, 19.298], [-11.654, 8.109, 20.859], [-11.686, 10.182, 22.256], [-9.785, 9.244, 19.558], [-1.274, 6.411, 17.065], [-3.581, 4.275, 17.18], [-0.631, 3.089, 17.173], [-6.144, 2.06, 17.067], [-3.148, 1.12, 17.176], [0.055, 0.027, 17.064], [-5.653, -1.183, 17.287], [-4.322, 7.609, 17.298], [-6.579, 5.257, 17.281], [-7.369, -1.418, 14.635], [-2.456, 2.836, 14.635], [-6.755, -4.609, 14.635], [-4.913, 0.709, 14.635], [-1.842, -0.354, 14.635], [-7.983, 1.773, 14.635], [-4.298, -2.482, 14.635], [-3.07, 6.027, 14.635], [-5.527, 3.9, 14.635], [-1.228, 6.382, 12.05], [-3.684, 4.254, 12.05], [-0.614, 3.191, 12.05], [-6.141, 2.127, 12.05], [-3.07, 1.064, 12.05], [0.0, 0.0, 12.05], [-5.527, -1.064, 12.05], [-4.298, 7.445, 12.05], [-6.755, 5.318, 12.05], [-7.369, -1.418, 9.428], [-2.456, 2.836, 9.428], [-6.755, -4.609, 9.428], [-4.913, 0.709, 9.428], [-1.842, -0.354, 9.428], [-7.983, 1.773, 9.428], [-4.298, -2.482, 9.428], [-3.07, 6.027, 9.428], [-5.527, 3.9, 9.428], [-1.228, 6.382, 7.0], [-3.684, 4.254, 7.0], [-0.614, 3.191, 7.0], [-6.141, 2.127, 7.0], [-3.07, 1.064, 7.0], [0.0, 0.0, 7.0], [-5.527, -1.064, 7.0], [-4.298, 7.445, 7.0], [-6.755, 5.318, 7.0]]}, "structure_after_dft": {"cell_A": [[-1.842, 9.572, 0.0], [-7.369, -6.382, 0.0], [0.0, 0.0, 29.263]], "symbols": ["Pt", "Se", "Se", "Pt", "Se", "Se", "Pt", "Se", "Se", "Pt", "Se", "Se", "Pt", "Se", "Se", "Pt", "Se", "Se", "Pt", "Se", "Se", "Zr", "Zr", "Zr", "Zr", "Zr", "Zr", "Zr", "Zr", "Zr", "Zr", "Zr", "Zr", "Zr", "Zr", "Zr", "Zr", "Zr", "Zr", "Zr", "Zr", "Zr", "Zr", "Zr", "Zr", "Zr", "Zr", "Zr", "Zr", "Zr", "Zr", "Zr", "Zr", "Zr", "Zr", "Zr", "Zr", "Zr", "Zr", "Zr", "Zr", "Zr", "Zr", "Zr", "Zr", "Zr"], "positions_A": [[-13.598, -1.426, 20.828], [-13.498, 0.692, 22.123], [-11.765, -0.554, 19.269], [-15.276, 1.838, 20.824], [-15.23, 3.925, 22.223], [-13.277, 2.822, 19.271], [-11.61, 1.66, 20.828], [-11.615, 3.815, 22.144], [-9.78, 2.732, 19.527], [-13.458, 4.96, 20.848], [-13.568, 7.083, 22.143], [-11.653, 6.012, 19.304], [-7.964, 1.753, 21.026], [-8.058, 3.944, 22.225], [-6.201, 2.834, 19.53], [-9.839, 4.967, 20.847], [-9.772, 7.134, 22.143], [-8.085, 6.194, 19.273], [-11.658, 8.101, 20.839], [-11.663, 10.15, 22.221], [-9.754, 9.263, 19.522], [-1.256, 6.412, 17.051], [-3.581, 4.27, 17.155], [-0.641, 3.092, 17.152], [-6.152, 2.088, 17.047], [-3.14, 1.135, 17.158], [0.037, 0.012, 17.049], [-5.683, -1.137, 17.281], [-4.283, 7.61, 17.274], [-6.613, 5.215, 17.27], [-7.369, -1.418, 14.642], [-2.456, 2.836, 14.642], [-6.755, -4.609, 14.642], [-4.913, 0.709, 14.642], [-1.842, -0.354, 14.642], [-7.983, 1.773, 14.642], [-4.298, -2.482, 14.642], [-3.07, 6.027, 14.642], [-5.527, 3.9, 14.642], [-1.228, 6.382, 12.068], [-3.684, 4.254, 12.068], [-0.614, 3.191, 12.068], [-6.141, 2.127, 12.068], [-3.07, 1.064, 12.068], [0.0, 0.0, 12.068], [-5.527, -1.064, 12.068], [-4.298, 7.445, 12.068], [-6.755, 5.318, 12.068], [-7.369, -1.418, 9.461], [-2.456, 2.836, 9.461], [-6.755, -4.609, 9.461], [-4.913, 0.709, 9.461], [-1.842, -0.354, 9.461], [-7.983, 1.773, 9.461], [-4.298, -2.482, 9.461], [-3.07, 6.027, 9.461], [-5.527, 3.9, 9.461], [-1.228, 6.382, 7.041], [-3.684, 4.254, 7.041], [-0.614, 3.191, 7.041], [-6.141, 2.127, 7.041], [-3.07, 1.064, 7.041], [0.0, 0.0, 7.041], [-5.527, -1.064, 7.041], [-4.298, 7.445, 7.041], [-6.755, 5.318, 7.041]]}}], "notes_on_the_results": {"notes": ["the sheet is bound by over 2 J/m², so mixed states probably fill its gap, and the barriers only say where the free sheet's edges would lie"]}, "run_times": ["starting structure from the learned potential PET-MAD, 2 runs (57 to 66 atoms): 39 to 41 s each on 16 vCPUs (AMD EPYC).", "r²SCAN+rVV10 relaxation in our DFT code, 2 runs (57 to 66 atoms): 314 to 409 s each on 16 vCPUs (AMD EPYC, Intel Xeon).", "r²SCAN+rVV10 single point in our DFT code, 2 runs (57 to 66 atoms): 186 to 251 s each on 16 vCPUs (AMD EPYC).", "r²SCAN+rVV10 single points on the whole and its two parts in our DFT code, 2 runs (57 to 66 atoms): 175 to 261 s each on 16 vCPUs (AMD EPYC, Intel Xeon)."]}